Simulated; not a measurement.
{"formula": "CdSe", "space_group": "P6_3mc", "property": "point defect", "of": {"defect": "interstitial H"}, "method": {"name": "r²SCAN+rVV10 supercell at one k-point, searched from several starting structures in PBEsol, corrected for its size, and set against HSE06's band edges, with the energies of the states that are stable or nearly so from a larger supercell of 96 atoms", "program": "VASP 6.6.1, with our DFT code for the band edges and the permittivity, and pydefect 0.10.1 for the correction", "known_error": "Hydrogen's levels were 0.07 eV from measured ones on average in eight semiconductors; formation energies were 0.5 eV off for Schottky and Frenkel pairs, nearly all in halides, and a like calculation of neutral oxygen vacancies was 0.8 eV off; those tests had no larger supercell."}, "notes": ["Charges from +1 to −1 were calculated, in a supercell of 48 atoms whose images lie 11.1 Å apart. There, at one mean-value k-point, away from Γ, VASP relaxed eleven defect structures with PBEsol, and then, with r²SCAN+rVV10, the best at each charge that the defect held. A relaxation stops, often at its first step in the second functional, once it is predicted to gain under 4 meV more in the first or 8 meV in the second, and that gain is counted. One that runs out of steps may have up to 50 meV left. The size correction (after Kumagai and Oba) uses a static permittivity of 9.4 to 9.9 by axis.", "H₂ is taken as no richer than at 1000 K and 1 bar, and all else is at 0 K."], "caution": "Some of these results are doubtful; see the notes after them.", "structure": {"cell": {"a": 4.317, "c": 7.042}, "sites": [["Cd", "2b", "1/3", "2/3", 0], ["Se", "2b", "1/3", "2/3", 0.3757]], "relaxed_in": "r²SCAN+rVV10", "starting_structure": "a measured one from the Crystallography Open Database"}, "values": {"host_band_gap_eV": 1.58, "stable_charges": [1, -1], "further_charges_may_be_stable": true, "transition_levels": [{"charges": "+1/-1", "above_valence_band_eV": 1.53, "below_conduction_band_eV": 0.05}], "formation_energy_with_fermi_level_at_valence_band_top_eV": {"+1": 0.68, "-1": 3.74}, "formation_energy_with_fermi_level_in_mid_gap_eV": 1.47, "growth_for_these_energies": {"favours_the_defect": "most", "chemical_potentials_from_elements_at_0_K_eV": {"H": -0.71}, "in_equilibrium_with": ["H₂ gas at 1000 K and 1 bar"]}}, "ground_state": {"method": "r²SCAN+rVV10", "program": "our DFT code", "energy_above_hull_meV_per_atom": 0, "magnetic_order": "none"}, "notes_on_the_results": {"notes": ["Aligned by the mean electrostatic potential, HSE06's valence-band top lies 0.27 eV below r²SCAN+rVV10's, and its conduction-band bottom 0.24 eV above r²SCAN+rVV10's, whose gap is 1.07 eV with the supercell's settings. Unless it is said below, a deep level stays put while those edges move, so its depth changes by that edge's shift.", "With r²SCAN+rVV10, VASP also relaxed the states that are stable or nearly so in a larger supercell, of 96 atoms whose images lie 14.1 Å apart, and corrected them likewise. That changed their energies by 0.00 eV at +1, −0.01 eV at 0 and +0.03 eV at −1. The results include those changes, while the structures and any other state's energy are the first cell's. Counting from the valence-band top, the first cell alone gave (+1/−1) at 1.51 eV.", "The level (+1/−1) takes more than one electron at once, but there the charge 0 lies 0.04 eV higher by a hydrogen-like estimate, so near that a negative U isn't shown.", "At a charge of +1, it has 1 Se at 1.48 Å, and one Cd atom has moved 0.8 Å away from it. At a charge of −1, it has 2 Cd at 1.99 Å.", "The level (+1/−1) lies so near the conduction-band bottom that the charge −1 may not be stable. Only the nearest neighbours are listed, so longer bonds may be left out.", "The remaining notes are on the crystal's structure and ground state.", "At its size, the gap in r²SCAN+rVV10 is typically 20 to 40% too narrow, by our tests, and can be under half the real one."]}, "run_times": {"this_property": ["Our DFT code, r²SCAN single point, 2 runs (4 atoms): 6 s (108 k-points) and 7 s (486 k-points) on 4 vCPUs (AMD EPYC).", "Our DFT code, r²SCAN single point with band energies, 3 runs (4 atoms): from 5 s (108 k-points, bands at 3 k-points) to 8 s (108 k-points, bands at 64 k-points) on 4 vCPUs (AMD EPYC), summing to 20 s.", "Our DFT code, HSE06 single point (4 atoms, 196 k-points): 13 s on 16 vCPUs (AMD EPYC).", "Our DFT code, r²SCAN DFPT Γ-point phonons, permittivity and Born charges with their ground state (4 atoms, 245 k-points, 700-point k-mesh for the density and further k-points of its own for the field's response): 83 s on 4 vCPUs (AMD EPYC).", "pydefect, finite-size charge corrections, 16 runs: 2 to 4 s each on 4 vCPUs (AMD EPYC), summing to 47 s.", "Its runs, timed or not, include those on the perfect crystal, and any on an element, but not those behind its hull of competing phases."]}}